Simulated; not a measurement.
{"formula": "YTaO4", "space_group": "C2/c", "property": "Bader charges", "method": {"name": "r²SCAN, with Bader's analysis of the density", "program": "our DFT code", "known_error": "In our tests on over 100 crystals, our DFT code's and VASP's mean charges of an element differed by 0.01 e in the median, and by about 0.3 e at most, in perchlorates, where our DFT code's match a calculation with all the electrons."}, "notes": ["Sites are numbered by element in the order of the structure's list, and are given only where an element's atoms differ by 0.05 e or more.", "A Bader charge is not an oxidation state: in a salt it's usually smaller, and in an alloy it also counts how the atoms share the space.", "Our own script averages the atoms' charges, and gives any maximum of the density on a bond between two like atoms of a non-metal or metalloid to those atoms.", "The values leave out spin–orbit coupling.", "The remaining notes are on the crystal's structure and ground state.", "In a wide-gap oxide of Ti, V, Nb, Ta, Mo or W, the gap in r²SCAN is typically 0 to 15% below the measured edge of absorption, by our tests."], "structure": {"cell": {"a": 6.991, "b": 10.968, "c": 5.06, "beta": 130.66}, "sites": [["Y", "4e", 0, 0.1315, 0.25], ["Ta", "4e", 0, 0.6019, 0.25], ["O", "8f", 0.1575, 0.2903, 0.6608], ["O", "8f", 0.2426, 0.4685, 0.2117]], "relaxed_in": "r²SCAN", "starting_structure": "a calculated one from the Materials Project"}, "values": {"mean_charges_e": {"Y": 2.31, "Ta": 2.95, "O": -1.32}, "charges_of_unlike_sites_e": {"O1": -1.28, "O2": -1.35}, "mean_basin_volumes_Å3": {"Y": 11.9, "Ta": 9.5, "O": 13.0}}, "ground_state": {"method": "r²SCAN", "program": "our DFT code", "energy_above_hull_meV_per_atom": 0, "magnetic_order": "none"}, "run_times": {"this_property": ["Our DFT code, r²SCAN single point with Bader charges (12 atoms, 288 k-points): 32 s on 4 vCPUs (AMD EPYC)."]}}